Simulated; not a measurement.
{"formula": "NbVCrFe", "space_group": "F-43m", "property": "plasma frequency and Fermi velocity", "method": {"name": "r²SCAN", "program": "The DFT code and BoltzTraP2 26.3.1", "known_error": "In our tests on 28 metals, its plasma frequencies missed the measured ones by 13% in the median and were mostly too high, most of all in the magnets Fe and FeSn, at 1.7 and 2.6 times the measured."}, "notes": ["BoltzTraP2 interpolated the bands from 120 irreducible k-points. The sums over the Fermi surface are at 300 K, without spin–orbit coupling. The plasma frequency is Drude's, unscreened. All electrons are taken to have one mean free path λ, which isn't calculated. Correlations that make electrons heavier are left out.", "These are the figures of the magnetic order that is given, and can change much with that order.", "The remaining notes are on the crystal's structure and ground state.", "r²SCAN puts the magnetic metals Cr, Fe and Co too low in energy beside many of their compounds, so one that has been made can seem unstable, most of all where that element is among its competing phases.", "r²SCAN can give a metal moments that are too large, or that the real one lacks, and can choose the wrong order."], "values": {"plasma_frequency_eV": 4.9, "rms_fermi_velocity_1e5_m_per_s": 4.18, "resistivity_times_mean_free_path_1e-16_ohm_m2": 9.18, "spin_polarisation_of_current_percent": -4}, "structure": {"cell": {"a": 6.056}, "sites": [["Nb", "4a", 0, 0, 0], ["V", "4b", 0.5, 0.5, 0.5], ["Cr", "4c", 0.25, 0.25, 0.25], ["Fe", "4d", 0.75, 0.75, 0.75]], "relaxed_in": "r²SCAN", "starting_structure": "a calculated one from the Alexandria database"}, "ground_state": {"method": "r²SCAN", "program": "dft", "energy_above_hull_meV_per_atom": 124, "magnetic_order": "ferrimagnetic"}, "notes_on_the_results": {"notes": ["The mean plasma frequency is 3.40 eV for the majority spin and 3.54 eV for the minority spin, which add in squares. In these sums the two spins have 0.44 and 0.29 states per eV and atom, with root-mean-square velocities of 3.74 and 4.76 × 10⁵ m/s. With one relaxation time, the current's spin polarisation is 4%, in favour of the minority spin."]}, "run_times": {"this_property": ["r²SCAN single point with band energies, 3 runs (4 atoms, 16×16×16 k-mesh, spin-polarised): from 36 s (bands at 120 k-points) to 66 s (bands at 320 k-points) on 4 vCPUs (Intel Xeon), summing to 2.3 min.", "BoltzTraP2, band interpolation and Boltzmann transport, 2 runs (4 atoms): 13 s (10 bands, 56 irreducible k-points) and 15 s (9 bands, 120 irreducible k-points) on 4 vCPUs (AMD EPYC).", "Together these used 11 vCPU-minutes."]}}